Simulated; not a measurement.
{"formula": "TiCoGa", "space_group": "P-62m", "property": "optical response and colour of a metal", "method": {"name": "r²SCAN", "program": "dft", "known_error": "In our tests on 21 metals, its reflectance near 633 nm missed the measured one by 4 percentage points in the median, but by 19 to 28 in copper, TiN and AuAl₂, and in an earlier test by 38 in VN."}, "notes": ["The spectrum is that of independent particles, without local fields or spin–orbit coupling. The free electrons' damping isn't calculated, but taken as 0.1 eV. The transitions between bands are smeared by 0.1 eV, and their lifetimes, which would smooth peaks and dips, are left out.", "A reflectance is a flat surface's at normal incidence, and the colour is that of its mirror reflection in daylight. They and ε are means over polarisations. The film is free-standing and has that mean ε, and the sunlight is AM1.5G. The sphere is far smaller than the wavelength, and a value for a range is a mean over photon energy.", "These are the figures of the magnetic order that is given, and can change much with that order. The plasma energy and colour can be far off if the moments are false.", "The lowest plasmon is taken as the first energy at which ε₁ rises through zero with an ε₂ under 2, or under 5 if that zero is sharp. The strongest peak of energy loss can lie far higher. Over 8 eV ε₁ often grazes zero, so the plasmon can be many eV wide, and another zero could have counted. Its energy hasn't been tested against measurement.", "The remaining notes are on the crystal's structure and ground state.", "r²SCAN puts the magnetic metals Cr, Fe and Co too low in energy beside many of their compounds, so one that has been made can seem unstable, most of all where that element is among its competing phases.", "r²SCAN can give a metal moments that are too large, or that the real one lacks, and can choose the wrong order."], "caution": "The crystal's structure or ground state is in some doubt; see the notes after the results.", "values": {"unscreened_plasma_energy_of_free_electrons_eV": 2.05, "least_unscreened_plasma_energy_over_polarisations_eV": 1.75, "polarisation_of_plasmon_and_onset": "along c", "lowest_plasmon_eV": 16.02, "interband_onset_eV": null, "reflectance_percent": {"450 nm": 58, "550 nm": 58, "633 nm": 58, "650 nm": 58}, "permittivity_at_633_nm": {"ε1": 10, "ε2": 32}, "interband_ε2": {"0.5 eV": 23, "0.75 eV": 21, "1 eV": 23, "1.25 eV": 26, "1.5 eV": 28, "2 eV": 32, "3 eV": 22, "5 eV": 8.3}, "colour_CIELAB": {"L*": 80, "a*": 0, "b*": 0, "C*": 0}, "sunlight_absorbed_by_an_opaque_piece_percent": 44, "daylight_through_a_10_nm_film_percent": 14, "width_of_hyperbolic_range_eV": 0.0, "absorption_of_a_small_sphere_in_water_um2_per_um3": {"400 to 700 nm": 9.3, "700 to 1350 nm": 2.8}, "mean_interband_ε2_from_800_to_2500_nm": 24}, "structure": {"cell": {"a": 6.871, "c": 2.958}, "sites": [["Ti", "3f", 0.3864, 0, 0], ["Co", "1a", 0, 0, 0], ["Co", "2d", "1/3", "2/3", 0.5], ["Ga", "3g", 0.7199, 0, 0.5]], "relaxed_in": "r²SCAN", "starting_structure": "a calculated one from the Alexandria database"}, "ground_state": {"method": "r²SCAN", "program": "dft", "energy_above_hull_meV_per_atom": 47, "magnetic_order": "ferrimagnetic", "kind_of_order_is_decided_in_this_method": false}, "notes_on_the_results": {"notes": ["The free electrons' plasma energy is 2.05 eV (1.8 across c and 2.5 along c). The plasmon is given for light polarised along c, where the crystal conducts best. That polarisation's ε₁ first rises through zero at 0.52 eV, but with an ε₂ of 26 that is too damped to count as a plasmon. The lowest zero that is sharp, or has little loss, is the plasmon at 16.02 eV.", "Up to 8 eV, the mean ε₂ of the transitions between bands has a local peak of 35 at 1.8 eV. For light polarised along c, the ε₂ of the transitions between bands is already over 1 at 0.3 eV, the lowest energy that is looked at, so no onset is given. A clear window, in which it stays under 1 just above the plasmon, is looked for only where the plasmon lies under 5 eV.", "The absorption of a small sphere of it in water has no strong, clear peak between 0.5 and 5 eV, but rises to 62 μm² per μm³ by 5 eV. The sphere's plasmon needs ε₁ near −3.5 and a small ε₂.", "From 2.36 eV to 2.92 eV, ε₁ is negative for one polarisation and positive for another, and that is the widest of several such stretches. But to count as hyperbolic it has to be larger in size than ε₂ in both, and no such range is 0.05 eV wide. Within that stretch it comes nearest at 2.80 eV, where ε is −3.6 + 23i across c and 4.4 + 29i along c.", "The remaining notes are on the crystal's structure and ground state.", "The magnetic order is undecided, since most of the net moment is that of Co spins, alone or in chains or layers, on which the other spins' couplings largely cancel, and no order was obtained that differs only in that these alternate."]}, "run_times": {"this_property": ["r²SCAN single point with independent-particle optics (9 atoms, 833 k-points, 133 bands, k·p interpolation between the k-points, spin-polarised): 76 s on 16 vCPUs (AMD EPYC)."]}}